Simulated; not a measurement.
{"formula": "Mn2TeSe2", "space_group": "Immm", "property": "band gap", "method": {"name": "HSE06, without phonons or spin–orbit coupling", "program": "dft", "known_error": "In our tests HSE06 and r²SCAN disagreed on which magnets are half-metals, as on Co₂MnSi and Co₂FeSi, and we have no test of one spin's gap against measurement."}, "notes": ["HSE06 exaggerates a metal's splitting of the spins, and can make a half-metal of one that really has no such gap, or no moments.", "The calculation keeps the crystal's symmetry, so it could miss a gap that needs orbitals or charges to order, or atoms to pair.", "The remaining notes are on the crystal's structure and ground state.", "Without a U, r²SCAN can turn an insulating sulfide or selenide with moments into a metal, as r²SCAN did GaV₄S₈ in our tests, though most such metals had no gap in HSE06 either.", "r²SCAN can give a metal moments that are too large, or that the real one lacks, and can choose the wrong order.", "r²SCAN's large moments on Mn made several metals' volumes over 5% too large in our tests."], "structure": {"cell": {"a": 3.798, "b": 5.217, "c": 11.921}, "sites": [["Mn", "4i", 0, 0, 0.1719], ["Te", "2b", 0, 0.5, 0.5], ["Se", "4j", 0.5, 0, 0.3154]], "relaxed_in": "r²SCAN", "starting_structure": "a calculated one from the Alexandria database"}, "values": {"band_gap_eV": 0.0, "gap_of_one_spin_eV": 1.9}, "ground_state": {"method": "r²SCAN", "program": "dft", "energy_above_hull_meV_per_atom": 137, "band_gap_eV": 0.0, "band_gap_with_spin_orbit_eV": 0.0, "magnetic_order": "ferromagnetic"}, "notes_on_the_results": {"notes": ["It is a half-metal in HSE06: the minority spin has a gap of 1.90 eV, with the Fermi level about 0.3 eV above the gap's lower edge.", "In r²SCAN it is a half-metal too."]}, "run_times": {"this_property": ["HSE06 single point with band energies, 2 runs (5 atoms, 135 k-points, bands at 12 k-points, spin-polarised): 34 to 39 s each on 16 vCPUs (AMD EPYC).", "PBEsol+U single point, 2 runs (5 atoms, 32 k-points, spin-polarised): 5 to 6 s each on 4 vCPUs (AMD EPYC).", "PBEsol+U search for the lowest filling of the orbitals (5 atoms, 32 k-points, spin-polarised, light settings): 4 s on 4 vCPUs (AMD EPYC).", "Together these used 20 vCPU-minutes."]}}